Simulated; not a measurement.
{"formula": "Rb3KMn2Cl8", "space_group": "P-3m1", "property": "band gap", "method": {"name": "HSE06, without phonons or spin–orbit coupling", "program": "dft"}, "notes": ["Excitations within a partly filled d shell can absorb light far below this gap.", "The remaining notes are on the crystal's structure and ground state.", "r²SCAN+U+rVV10 can choose the wrong magnetic order, or give one to a crystal that really has none."], "caution": "The crystal's structure or ground state is in some doubt; see the notes after the results.", "values": {"band_gap_eV": 5.23, "gap_type": "direct", "valence_top_at": "Γ", "conduction_bottom_at": "Γ", "least_direct_gap_eV": 5.23, "sizes_of_the_largest_moments_within_atomic_spheres_μB": {"Mn": 4.28}}, "structure": {"cell": {"a": 7.461, "c": 9.326}, "sites": [["Rb", "1a", 0, 0, 0], ["Rb", "2d", "1/3", "2/3", 0.3975], ["K", "1b", 0, 0, 0.5], ["Mn", "2d", "1/3", "2/3", 0.8199], ["Cl", "2d", "1/3", "2/3", 0.0663], ["Cl", "6i", 0.1704, 0.8296, 0.7037]], "relaxed_in": "r²SCAN+U+rVV10 (U = 1.7 eV on Mn)", "starting_structure": "a calculated one from the Alexandria database"}, "ground_state": {"method": "r²SCAN+U+rVV10", "program": "dft", "energy_above_hull_meV_per_atom": 90, "band_gap_eV": 4.49, "magnetic_order": "antiferromagnetic", "kind_of_order_is_decided_in_this_method": false}, "notes_on_the_results": {"notes": ["The remaining notes are on the crystal's structure and ground state.", "The magnetic order is undecided, since the lowest states are too close to rank with confidence.", "The gap depends on the order: in r²SCAN+U+rVV10 and on the same k-points, another state, with a net moment of 10.0 μB per formula unit, has a gap that is 0.08 eV narrower."], "on_the_method": {"known_error": "We have no test on such salts of divalent manganese, and in our tests on ten ionic halides without moments, to which it gave 4 to 6 eV, HSE06 was 1.1 to 2.6 eV narrower than the measured band gap."}}, "run_times": {"this_property": ["HSE06 single point with band energies (14 atoms, 18 k-points, bands at 2 k-points, spin-polarised): 61 s on 16 vCPUs (Intel Xeon)."]}}